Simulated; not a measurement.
{"material": "amorphous SiO₂/largely crystalline HfO₂ with an oxide layer of Sc, at 3.6×10¹⁴ cations/cm²", "family": "thinner and thicker dipole layers between amorphous silica and largely crystalline hafnia", "design": {"dopant": "Sc", "codopant": null, "share": 50, "cations": 4}, "added_cations_1e14_per_cm2": {"Sc": 3.63}, "method": "Learned potentials made this structure. NEP89 quenched the two films, and PET-MAD relaxed them, and then, with every mass set to 25 u, melted the middle of the stack at 5000 K, held it at 3200 K for 4.5 ps, cooled it to 1400 K in 9 ps and then to 100 K, and relaxed it. r²SCAN at 500 eV (PAW, Γ point, dipole correction) then relaxed it for up to 12 steps, towards 0.12 eV/Å. Atoms tagged 0 stayed where the potentials put them, and those tagged 2 moved as one body. The undoped stacks' and crystalline oxides' values were calculated beforehand in the DFT code, with the same PAW files. A threshold shift is the vacuum step of a blank, which is the same stack with a layer of HfO₂, less this stack's. The blank's layer has as many cations as this one. What HSE06 adds to the blank is taken from a blank with eight. No cell was tested for whether bonds still join the silica to the hafnia.", "check_against_measurements": "At this dose the method failed its check. With La, Al and Y, mean shifts from the blank were 0.165 V off, where predicting no shift gives 0.166, though the three came out in the measured order. From the stack with no layer, which wasn't the check's zero, they were 0.05 V off. The measured values were interpolated or scaled from other doses, and the other elements and quantities are unchecked at this one. Measured with Sc alone, in other stacks: −0.05 V for a whole film of its oxide, with fixed charge taken out (Adachi et al., ECS Transactions 11(4), 157, 2007).", "limits": "There is no silicon channel, gate metal or fixed charge, and the layer was put at the interface by hand. The potentials have no explicit long-range electrostatics. PET-MAD's energies favour large dipoles more than r²SCAN's do, so it probably exaggerates differences between layers. The slab's free faces can set its gap. The melt's height is fixed by an assumed volume for each oxide, which the added thickness mostly repeats.", "note": "This is one small glass. Its step scatters from glass to glass by 0.6 to 1.2 V, depending on the layer, so only the mean of many is a prediction. A state's shares are as the DFT code divides it among the atoms, and another division would give other shares.", "zero_of_the_shifts": "The blank only adds HfO₂ to HfO₂, which should shift nothing, yet its vacuum step lies 0.21 ± 0.05 V from that of the stack with no layer, for an unknown cause. So the zero of these shifts is unsure by about that much, and those from the blank were mostly more negative than the measured ones. This layer's mean shift is negative from the blank and positive from the stack with no layer, so the calculation doesn't show which way it moves a threshold.", "threshold_shift_of_all_cells_V": {"mean": -0.007, "standard_error": 0.067, "cells": 128, "mean_from_the_stack_with_no_layer": 0.206}, "r2SCAN": {"vacuum_step_hafnia_less_silica_eV": -0.734, "slab_gap_eV": 3.996, "highest_filled_state_shares": {"O": 0.96, "Si": 0.0, "Hf": 0.04, "Sc": 0.0}, "lowest_empty_state_shares": {"O": 0.44, "Si": 0.0, "Hf": 0.54, "Sc": 0.02}, "threshold_shift_V": -0.904, "largest_force_left_eV_per_angstrom": 0.118, "dopants": {"Sc": {"effective_coordination_number": 4.48, "oxygen_bond_angstrom": 2.042, "share_of_its_oxygens_on_Si": 0.38, "share_of_its_oxygens_on_Hf": 0.62}}, "Si_O_Si_bridges": 43, "oxygens_on_one_Si": 10, "O_O_bonds": 0}, "HSE06_on_that_structure": {"vacuum_step_hafnia_less_silica_eV": -0.818, "slab_gap_eV": 5.055}, "structure_from_the_learned_potentials": {"cell_angstrom": [10.5, 10.5, 27.0], "elements": "O O Si O Si O Si O O O O Si O Si O O Si O O O O O O Si O O O O Si O O O Si Si Si O O Si O O Si O Si O O Si Si O O Si O Si Si O Si Si O O O O O O O O O O O Si O O Si Si O O Hf Hf O O O Hf Hf O O O O Hf Hf O Hf O Hf Hf O O O O O O O Hf Hf O O O O O O O O O Hf Hf O O O Hf Hf O O Hf O Hf O O O O Hf O Hf Hf O Hf Hf O O O O O Hf O Hf O O O Sc O O O O Sc O Sc Sc O", "tags": "0000110011101101010100000011000010000101101100111010111101000110010010101112212211121221222121112122111121111221121212222122211122211222121212211111111111", "positions_angstrom": [[2.664, 7.051, 7.346], [5.564, 3.476, 7.817], [6.219, 0.589, 6.847], [2.446, 10.055, 8.757], [3.952, 4.213, 11.767], [6.523, 0.178, 10.453], [6.163, 3.412, 6.317], [1.375, 8.033, 5.313], [6.791, 9.82, 13.059], [6.622, 6.328, 9.821], [10.284, 8.049, 11.916], [8.824, 4.387, 7.135], [4.804, 5.72, 11.752], [5.91, 9.791, 11.681], [7.292, 1.156, 7.959], [0.595, 5.704, 10.876], [5.41, 6.345, 5.823], [4.081, 7.116, 9.687], [6.736, 7.254, 5.514], [0.247, 10.324, 9.93], [0.376, 8.959, 7.564], [8.032, 5.595, 7.815], [9.531, 3.603, 8.375], [0.558, 3.048, 8.397], [3.46, 4.846, 8.396], [6.916, 9.828, 6.113], [4.659, 3.64, 13.092], [6.915, 2.855, 10.196], [0.179, 8.973, 5.966], [4.008, 6.889, 5.129], [3.392, 2.081, 8.417], [5.607, 4.732, 5.499], [0.848, 4.934, 12.284], [7.649, 8.38, 6.305], [3.836, 6.4, 8.273], [9.908, 4.815, 5.994], [5.872, 1.86, 5.85], [10.491, 1.284, 10.526], [5.21, 6.528, 7.422], [1.176, 7.912, 9.723], [0.946, 0.907, 13.484], [7.77, 8.082, 7.915], [5.345, 6.845, 10.668], [9.138, 7.015, 9.8], [9.162, 8.438, 5.667], [3.307, 0.58, 7.795], [7.86, 6.781, 8.869], [0.43, 1.406, 12.065], [10.038, 4.023, 12.601], [0.934, 4.253, 5.889], [2.357, 4.344, 12.106], [4.21, 3.451, 8.681], [7.342, 1.415, 9.657], [4.385, 10.127, 12.139], [1.054, 9.318, 8.967], [3.425, 9.792, 13.422], [0.987, 2.714, 5.267], [4.247, 3.516, 10.339], [1.383, 4.032, 7.418], [1.86, 5.415, 5.255], [4.829, 0.07, 7.543], [0.822, 2.583, 9.918], [8.898, 1.474, 10.314], [2.594, 0.757, 6.34], [7.766, 3.491, 6.335], [7.617, 2.132, 13.05], [0.278, 0.039, 5.46], [2.464, 6.873, 5.726], [5.869, 8.197, 11.34], [0.528, 1.597, 7.649], [0.029, 7.185, 10.591], [1.073, 1.298, 6.119], [5.163, 4.996, 15.843], [0.562, 1.788, 14.803], [9.298, 5.315, 17.589], [2.568, 8.69, 21.45], [1.098, 8.693, 20.057], [0.132, 1.198, 17.355], [9.068, 8.701, 19.849], [2.57, 1.688, 21.45], [7.27, 8.824, 18.066], [7.815, 3.787, 17.98], [8.962, 7.36, 14.254], [1.422, 10.441, 21.871], [0.457, 8.77, 15.972], [2.569, 5.186, 21.448], [10.486, 3.439, 20.334], [10.307, 3.493, 18.18], [7.823, 5.192, 21.434], [3.867, 6.939, 21.82], [5.232, 6.94, 20.344], [0.903, 2.985, 16.448], [3.866, 10.439, 21.825], [5.193, 3.601, 18.123], [5.135, 6.803, 17.937], [7.787, 6.818, 18.11], [9.069, 1.69, 19.852], [0.726, 5.992, 13.548], [1.101, 5.189, 20.051], [5.23, 10.44, 20.347], [1.632, 7.836, 17.212], [3.387, 8.839, 17.146], [3.158, 1.43, 16.845], [2.567, 6.718, 15.99], [3.815, 8.694, 19.864], [7.866, 5.448, 16.007], [5.524, 1.594, 15.696], [2.536, 3.953, 16.393], [5.697, 10.252, 18.21], [6.344, 8.691, 20.051], [5.233, 3.439, 20.344], [9.878, 0.079, 15.828], [8.55, 1.803, 15.86], [6.346, 1.688, 20.058], [10.286, 4.575, 15.899], [10.488, 6.94, 20.333], [4.482, 7.322, 16.072], [9.119, 6.944, 21.802], [6.676, 10.438, 21.869], [7.821, 8.692, 21.436], [9.072, 5.192, 19.849], [6.389, 5.232, 17.528], [1.422, 3.44, 21.871], [9.118, 10.443, 21.812], [3.818, 1.687, 19.864], [6.316, 8.546, 16.269], [0.499, 8.015, 13.726], [8.16, 9.901, 15.126], [7.824, 1.689, 21.44], [10.484, 10.443, 20.337], [3.866, 3.436, 21.82], [4.465, 0.014, 16.635], [8.701, 1.98, 17.834], [6.346, 5.192, 20.05], [6.677, 3.444, 21.865], [1.425, 6.938, 21.865], [0.175, 6.775, 18.144], [9.117, 3.442, 21.805], [7.216, 8.311, 14.392], [3.818, 5.186, 19.864], [4.287, 3.108, 16.474], [1.1, 1.691, 20.055], [6.678, 6.942, 21.864], [8.551, 10.298, 17.701], [9.158, 5.276, 14.292], [7.557, 4.961, 13.058], [5.558, 7.094, 14.28], [4.301, 9.548, 14.787], [2.532, 0.658, 13.545], [7.131, 1.099, 14.513], [0.064, 10.09, 13.854], [5.768, 5.126, 13.8], [8.106, 3.394, 11.782], [2.392, 8.554, 13.299]]}, "structure_after_r2SCAN": {"cell_angstrom": [10.5, 10.5, 27.0], "elements": "O O Si O Si O Si O O O O Si O Si O O Si O O O O O O Si O O O O Si O O O Si Si Si O O Si O O Si O Si O O Si Si O O Si O Si Si O Si Si O O O O O O O O O O O Si O O Si Si O O Hf Hf O O O Hf Hf O O O O Hf Hf O Hf O Hf Hf O O O O O O O Hf Hf O O O O O O O O O Hf Hf O O O Hf Hf O O Hf O Hf O O O O Hf O Hf Hf O Hf Hf O O O O O Hf O Hf O O O Sc O O O O Sc O Sc Sc O", "tags": "0000110011101101010100000011000010000101101100111010111101000110010010101112212211121221222121112122111121111221121212222122211122211222121212211111111111", "positions_angstrom": [[2.664, 7.051, 7.346], [5.564, 3.476, 7.817], [6.219, 0.589, 6.847], [2.446, 10.055, 8.757], [4.045, 4.168, 11.753], [6.59, 0.153, 10.382], [6.163, 3.412, 6.317], [1.375, 8.033, 5.313], [6.915, 9.819, 12.95], [6.653, 6.289, 9.797], [10.363, 7.96, 11.902], [8.824, 4.387, 7.135], [4.868, 5.683, 11.721], [6.004, 9.757, 11.606], [7.292, 1.156, 7.959], [0.676, 5.645, 10.79], [5.41, 6.345, 5.823], [4.111, 7.11, 9.687], [6.736, 7.254, 5.514], [0.235, 10.287, 9.915], [0.376, 8.959, 7.564], [8.032, 5.595, 7.815], [9.531, 3.603, 8.375], [0.558, 3.048, 8.397], [3.46, 4.846, 8.396], [6.916, 9.828, 6.113], [4.763, 3.6, 13.069], [6.958, 2.855, 10.151], [0.179, 8.973, 5.966], [4.008, 6.889, 5.129], [3.392, 2.081, 8.417], [5.607, 4.732, 5.499], [0.948, 4.864, 12.192], [7.649, 8.38, 6.305], [3.836, 6.4, 8.273], [9.908, 4.815, 5.994], [5.872, 1.86, 5.85], [10.521, 1.26, 10.494], [5.21, 6.528, 7.422], [1.217, 7.883, 9.69], [1.068, 0.821, 13.392], [7.77, 8.082, 7.915], [5.389, 6.818, 10.649], [9.179, 6.982, 9.784], [9.162, 8.438, 5.667], [3.307, 0.58, 7.795], [7.888, 6.78, 8.867], [0.479, 1.358, 12.02], [10.141, 3.958, 12.501], [0.934, 4.253, 5.889], [2.448, 4.265, 12.046], [4.21, 3.451, 8.681], [7.379, 1.412, 9.631], [4.475, 10.08, 12.018], [1.065, 9.297, 8.963], [3.548, 9.726, 13.318], [0.987, 2.714, 5.267], [4.32, 3.488, 10.319], [1.383, 4.032, 7.418], [1.86, 5.415, 5.255], [4.829, 0.07, 7.543], [0.847, 2.571, 9.904], [8.935, 1.48, 10.274], [2.594, 0.757, 6.34], [7.766, 3.491, 6.335], [7.715, 2.197, 12.992], [0.278, 0.039, 5.46], [2.464, 6.873, 5.726], [5.978, 8.154, 11.303], [0.528, 1.597, 7.649], [0.086, 7.13, 10.56], [1.073, 1.298, 6.119], [5.324, 4.952, 15.754], [0.707, 1.696, 14.704], [9.539, 5.187, 17.462], [2.861, 8.556, 21.3], [1.39, 8.559, 19.906], [0.326, 1.064, 17.241], [9.361, 8.567, 19.699], [2.863, 1.554, 21.299], [7.474, 8.67, 17.904], [8.06, 3.68, 17.89], [9.132, 7.274, 14.246], [1.715, 10.307, 21.72], [0.655, 8.658, 15.865], [2.862, 5.052, 21.297], [10.778, 3.305, 20.184], [10.552, 3.37, 18.046], [8.115, 5.058, 21.284], [4.16, 6.805, 21.67], [5.525, 6.807, 20.194], [1.116, 2.868, 16.327], [4.159, 10.305, 21.675], [5.428, 3.466, 17.963], [5.446, 6.739, 17.835], [8.073, 6.689, 17.917], [9.362, 1.557, 19.702], [0.868, 5.91, 13.456], [1.394, 5.055, 19.901], [5.523, 10.306, 20.197], [1.851, 7.764, 17.116], [3.616, 8.751, 17.042], [3.344, 1.355, 16.739], [2.774, 6.651, 15.886], [4.107, 8.56, 19.714], [8.02, 5.24, 15.855], [5.697, 1.513, 15.568], [2.726, 3.87, 16.208], [5.928, 10.13, 18.06], [6.637, 8.558, 19.901], [5.526, 3.306, 20.194], [10.044, -0.04, 15.728], [8.723, 1.702, 15.762], [6.639, 1.555, 19.907], [10.478, 4.447, 15.765], [10.78, 6.807, 20.183], [4.701, 7.223, 15.979], [9.412, 6.81, 21.652], [6.969, 10.304, 21.719], [8.114, 8.558, 21.286], [9.365, 5.058, 19.699], [6.623, 5.097, 17.399], [1.715, 3.307, 21.721], [9.41, 10.309, 21.662], [4.111, 1.553, 19.713], [6.522, 8.46, 16.102], [0.667, 7.92, 13.687], [8.338, 9.835, 14.953], [8.117, 1.555, 21.29], [10.777, 10.309, 20.187], [4.159, 3.302, 21.67], [4.653, -0.059, 16.522], [8.905, 1.862, 17.725], [6.639, 5.058, 19.9], [6.97, 3.31, 21.715], [1.717, 6.804, 21.715], [0.442, 6.627, 18.008], [9.41, 3.308, 21.655], [7.395, 8.255, 14.235], [4.111, 5.052, 19.714], [4.473, 3.031, 16.321], [1.393, 1.558, 19.905], [6.971, 6.808, 21.714], [8.749, 10.144, 17.537], [9.298, 5.187, 14.194], [7.695, 5.01, 12.902], [5.73, 7.034, 14.165], [4.444, 9.521, 14.666], [2.653, 0.594, 13.404], [7.303, 1.052, 14.401], [0.228, 9.984, 13.757], [5.94, 5.074, 13.724], [8.198, 3.411, 11.678], [2.537, 8.47, 13.199]]}, "run_times": ["melt and quench of 2 cells with the learned potential PET-MAD, 64 runs (154 atoms): 1,883 to 4,346 s each on 4 vCPUs (AMD EPYC, Intel Xeon).", "r²SCAN relaxation, 128 runs (154 atoms): 101 to 874 s each on 16 vCPUs (AMD EPYC, Intel Xeon).", "HSE06 single point, 4 runs (154 atoms): 328 to 434 s each on 16 vCPUs (AMD EPYC)."]}